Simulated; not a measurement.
{"formula": "Ca3MgAl", "space_group": "Cmcm", "property": "Bader charges", "method": {"name": "r²SCAN, with Bader's analysis of the density", "program": "our DFT code", "known_error": "In our tests on over 100 crystals, our DFT code's and VASP's mean charges of an element differed by 0.01 e in the median, and by about 0.3 e at most, in perchlorates, where our DFT code's match a calculation with all the electrons."}, "notes": ["Sites are numbered by element in the order of the structure's list, and are given only where an element's atoms differ by 0.05 e or more.", "A Bader charge is not an oxidation state: in a salt it's usually smaller, and in an alloy it also counts how the atoms share the space.", "Our own script averages the atoms' charges, and gives any maximum of the density on a bond between two like atoms of a non-metal or metalloid to those atoms.", "Electrons between the atoms, as in an electride, count as an atom's unless the density has a maximum there."], "structure": {"cell": {"a": 5.403, "b": 21.139, "c": 5.402}, "sites": [["Ca", "4c", 0, 0.0698, 0.25], ["Ca", "4c", 0, 0.25, 0.25], ["Ca", "4c", 0, 0.4308, 0.25], ["Mg", "4c", 0, 0.6598, 0.25], ["Al", "4c", 0, 0.8398, 0.25]], "relaxed_in": "r²SCAN", "starting_structure": "a calculated one from the Alexandria database"}, "values": {"mean_charges_e": {"Ca": 1.17, "Mg": -1.08, "Al": -2.43}, "charges_of_unlike_sites_e": {"Ca1": 1.12, "Ca2": 1.24, "Ca3": 1.15}, "mean_basin_volumes_Å3": {"Ca": 19.0, "Mg": 42.6, "Al": 54.8}}, "ground_state": {"method": "r²SCAN", "program": "our DFT code", "energy_above_hull_meV_per_atom": 44, "magnetic_order": "none"}, "run_times": {"this_property": ["Our DFT code, r²SCAN single point with Bader charges (10 atoms, 270 k-points): 31 s on 4 vCPUs (AMD EPYC)."]}}